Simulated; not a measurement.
{"formula": "CaPdP2O7", "space_group": "Imma", "property": "point defect", "of": {"defect": "Pd on Ca's site"}, "method": {"name": "HSE06 supercell at one k-point, with the atoms held where r²SCAN left them after a search in PBEsol, and corrected for its size", "program": "VASP 6.6.1, with our DFT code for the band gap and the permittivities, and pydefect 0.10.1 for the correction"}, "notes": ["Charges from +2 to −2 were calculated, in a supercell of 110 atoms whose images lie 11.5 Å apart. There, at one mean-value k-point, away from Γ, VASP relaxed 18 defect structures with PBEsol, and then, with r²SCAN, the best at each charge that the defect held. A relaxation stops, often at its first step in the second functional, once it is predicted to gain under 4 meV more in the first or 8 meV in the second, and that gain is counted. One that runs out of steps may have up to 50 meV left. The size correction (after Kumagai and Oba) uses a static permittivity of 6.6 to 15.7 by axis.", "An electron that might trap itself beside it wasn't sought."], "caution": "Some of these results are doubtful; see the notes after them.", "values": {"stable_charges": null, "transition_levels": null}, "structure": {"cell": {"a": 5.873, "b": 12.963, "c": 7.26}, "sites": [["Ca", "4a", 0, 0, 0], ["Pd", "4c", 0.25, 0.25, 0.25], ["P", "8h", 0, 0.1398, 0.5616], ["O", "4e", 0, 0.25, 0.6632], ["O", "8h", 0, 0.0574, 0.7031], ["O", "16j", 0.2192, 0.1374, 0.4434]], "relaxed_in": "r²SCAN", "starting_structure": "a calculated one from the Materials Cloud three-dimensional crystals database, as copied in the data set Massive Atomic Diversity"}, "ground_state": {"method": "r²SCAN", "program": "our DFT code", "energy_above_hull_meV_per_atom": 0, "magnetic_order": "none"}, "notes_on_the_results": {"notes": ["VASP then ran HSE06 on three of the defect's structures and on the perfect cell, with the atoms held. Those are the states that were stable in r²SCAN or might become so, with any other spin that lay lowest in PBEsol but that neither of the two could hold, and the hybrid hasn't tested any other charge. The valence-band top is the perfect cell's highest level, moved by r²SCAN's step from its k-point to the true top, and the gap of 2.4 eV is HSE06's by our DFT code.", "Its levels in HSE06 aren't settled, since not every run finished soundly.", "Counting from the valence-band top, the study from r²SCAN's energies, in the same gap, has (0/−1) at 1.46 eV; (−1/−2) at 2.32 eV. Not all of that study's levels are settled.", "These further numbers aren't settled. By HSE06's own states, at 0 and −1, (0/−1) lies 0.95 eV below the conduction-band bottom.", "The remaining notes are on the crystal's structure and ground state.", "In our tests on compounds of Rh, Ir, Pd, Pt or Au with oxygen or a halogen, so narrow a gap in r²SCAN was typically 45 to 65% narrower than HSE06's, which may itself be too wide."], "on_the_method": {"known_error": "This sort of defect wasn't checked systematically, but donors' levels deeper than 0.1 eV were 0.3 eV from measured ones on average, and anion vacancies' 0.5 eV."}}, "run_times": {"this_property": ["Our DFT code, r²SCAN single point (22 atoms, 32 k-points): 9 s on 4 vCPUs (AMD EPYC).", "Our DFT code, HSE06 single point with band energies (22 atoms, 75 k-points, bands at 2 k-points): 2.6 min on 16 vCPUs (AMD EPYC).", "Our DFT code, r²SCAN single point with band energies (22 atoms, 75 k-points, bands at 4 k-points): 14 s on 4 vCPUs (AMD EPYC).", "Our DFT code, r²SCAN DFPT Γ-point phonons, permittivity and Born charges with their ground state (22 atoms, 135 k-points, further k-points of its own for the field's response): 3.1 min on 16 vCPUs (AMD EPYC).", "pydefect, finite-size charge corrections, 17 runs: 2 to 4 s each on 4 vCPUs, summing to 46 s.", "Its runs, timed or not, include those on the perfect crystal, and the semilocal search for the defect's structures."]}}